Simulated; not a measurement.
{"formula": "Ti6PtBi2", "space_group": "P-62m", "property": "plasma frequency and Fermi velocity", "method": {"name": "r²SCAN", "program": "The DFT code and BoltzTraP2 26.3.1", "known_error": "In our tests on 28 metals, its plasma frequencies missed the measured ones by 13% in the median and were mostly too high, most of all in the magnets Fe and FeSn, at 1.7 and 2.6 times the measured."}, "notes": ["BoltzTraP2 interpolated the bands from 712 irreducible k-points. The sums over the Fermi surface are at 300 K, without spin–orbit coupling, averaged over magnetic domains. The plasma frequency is Drude's, unscreened. All electrons are taken to have one mean free path λ, which isn't calculated. Correlations that make electrons heavier are left out.", "These are the figures of the magnetic order that is given, and can change much with that order."], "caution": "The crystal's structure or ground state is in some doubt; see the notes after the results.", "values": {"plasma_frequency_eV": 1.67, "rms_fermi_velocity_1e5_m_per_s": 1.82, "resistivity_times_mean_free_path_1e-16_ohm_m2": 36.2, "lowest_plasma_frequency_eV": 1.21, "highest_plasma_frequency_eV": 2.33, "resistivity_times_mean_free_path_along_best_axis_1e-16_ohm_m2": 18.6, "resistivity_times_mean_free_path_along_worst_axis_1e-16_ohm_m2": 68.8}, "structure": {"cell": {"a": 7.445, "c": 3.576}, "sites": [["Ti", "3f", 0.3897, 0, 0], ["Ti", "3g", 0.7551, 0, 0.5], ["Pt", "1a", 0, 0, 0], ["Bi", "2d", "1/3", "2/3", 0.5]], "relaxed_in": "r²SCAN", "starting_structure": "a calculated one from the Open Quantum Materials Database"}, "ground_state": {"method": "r²SCAN", "program": "dft", "energy_above_hull_meV_per_atom": 73, "magnetic_order": "antiferromagnetic"}, "notes_on_the_results": {"notes": ["The plasma frequency is 1.21 eV in the ab plane and 2.33 along c, with a root mean square of 1.67. On their own k-mesh, these sums have 0.61 states per eV and atom at the Fermi level.", "The resistivity times λ is 68.8 × 10⁻¹⁶ Ω m² in the ab plane and 18.6 along c, with a harmonic mean of 36.2.", "The remaining notes are on the crystal's structure and ground state.", "Only some starts reach its moments, and DFT often gives such a metal moments that the real one lacks, so this one's may not be real.", "In its magnetic order, a distortion strains the crystal by up to 0.6% and shifts atoms by up to 0.01 Å, which is averaged out in the structure that is given."]}, "run_times": {"this_property": ["r²SCAN single point with band energies, 8 runs (18 atoms, 512 k-points, spin-polarised): from 2.7 min (bands at 320 k-points) to 6.7 min (bands at 356 k-points) on 16 vCPUs, summing to 38 min.", "BoltzTraP2, band interpolation and Boltzmann transport, 4 runs (18 atoms): from 6 s (24 bands, 48 irreducible k-points) to 9 s (24 bands, 712 irreducible k-points) on 4 vCPUs (Intel Xeon), summing to 29 s.", "Together these used 10 vCPU-hours."]}}